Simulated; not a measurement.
{"formula": "Zr2Ag3Au2", "space_group": "Cmmm", "property": "optical response and colour of a metal", "method": {"name": "r²SCAN", "program": "dft", "known_error": "In our tests on 21 metals, its reflectance near 633 nm missed the measured one by 4 percentage points in the median, but by 19 to 28 in copper, TiN and AuAl₂, and in an earlier test by 38 in VN."}, "notes": ["The spectrum is that of independent particles, without local fields or spin–orbit coupling. The free electrons' damping isn't calculated, but taken as 0.1 eV. The transitions between bands are smeared by 0.1 eV, and their lifetimes, which would smooth peaks and dips, are left out.", "A reflectance is a flat surface's at normal incidence, and the colour is that of its mirror reflection in daylight. They and ε are means over polarisations. The film is free-standing and has that mean ε, and the sunlight is AM1.5G. The sphere is far smaller than the wavelength, and a value for a range is a mean over photon energy.", "r²SCAN puts the filled d bands of Ag and Au too high, so any transitions from them begin too low, in a true metal by some tenths of an eV.", "The lowest plasmon is taken as the first energy at which ε₁ rises through zero with an ε₂ under 2, or under 5 if that zero is sharp. The strongest peak of energy loss can lie far higher. Over 8 eV ε₁ often grazes zero, so the plasmon can be many eV wide, and another zero could have counted. Its energy hasn't been tested against measurement."], "structure": {"cell": {"a": 4.503, "b": 19.918, "c": 2.909}, "sites": [["Zr", "4i", 0, 0.1533, 0], ["Ag", "2a", 0, 0, 0], ["Ag", "4j", 0, 0.4311, 0.5], ["Au", "4j", 0, 0.2901, 0.5]], "relaxed_in": "r²SCAN", "starting_structure": "a calculated one from the Alexandria database"}, "values": {"unscreened_plasma_energy_of_free_electrons_eV": 4.26, "least_unscreened_plasma_energy_over_polarisations_eV": 2.93, "polarisation_of_plasmon_and_onset": "along c", "lowest_plasmon_eV": 11.2, "interband_onset_eV": null, "reflectance_percent": {"450 nm": 54, "550 nm": 58, "633 nm": 62, "650 nm": 64}, "permittivity_at_633_nm": {"ε1": -8.9, "ε2": 17}, "interband_ε2": {"0.5 eV": 86, "0.75 eV": 59, "1 eV": 39, "1.25 eV": 30, "1.5 eV": 30, "2 eV": 16, "3 eV": 8.8, "5 eV": 8.0}, "plasmonic_quality_−ε1/ε2_at_633_nm": 0.53, "colour_CIELAB": {"L*": 81, "a*": 1, "b*": 3, "C*": 3}, "sunlight_absorbed_by_an_opaque_piece_percent": 37, "daylight_through_a_10_nm_film_percent": 26, "width_of_hyperbolic_range_eV": 0.0, "absorption_of_a_small_sphere_in_water_um2_per_um3": {"400 to 700 nm": 20, "700 to 1350 nm": 4.5}, "mean_interband_ε2_from_800_to_2500_nm": 45}, "ground_state": {"method": "r²SCAN", "program": "dft", "energy_above_hull_meV_per_atom": 96, "magnetic_order": "none"}, "notes_on_the_results": {"notes": ["The free electrons' plasma energy is 4.26 eV (3.4 along a, 2.9 along b and 5.8 along c). The plasmon is given for light polarised along c, where the crystal conducts best. With the transitions between bands, the lowest plasmon lies at 11.20 eV, where that polarisation's ε₁ rises through zero and ε₂, with the free electrons' part, is 1.4.", "For light polarised along c, the ε₂ of the transitions between bands is already over 1 at 0.3 eV, the lowest energy that is looked at, so no onset is given. A clear window, in which it stays under 1 just above the plasmon, is looked for only where the plasmon lies under 5 eV.", "At 633 nm, by axis, ε is −4.3 + 13i along a, −10 + 19i along b and −12 + 19i along c. Depending on the polarisation, it reflects 54% along a, 65% along b and 68% along c, a contrast of 13 points by the unrounded values.", "The absorption of a small sphere of it in water has no strong, clear peak between 0.5 and 5 eV, but rises to 63 μm² per μm³ by 5 eV. The sphere's plasmon needs ε₁ near −3.5 and a small ε₂.", "From 3.03 eV to 5.20 eV, ε₁ is negative for one polarisation and positive for another, and that is the widest of several such stretches. But to count as hyperbolic it has to be larger in size than ε₂ in both, and no such range is 0.05 eV wide. Within that stretch it comes nearest at 4.52 eV, where ε is 3.3 + 8.2i along a, 1.6 + 9.6i along b and −3.5 + 6.1i along c."]}, "run_times": {"this_property": ["r²SCAN single point with independent-particle optics (7 atoms, 520 k-points, 260-point k-mesh for the optics, 111 bands, k·p interpolation between the k-points): 74 s on 4 vCPUs (AMD EPYC)."]}}